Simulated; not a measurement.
{"conductor": "Cu (fcc)", "grain_boundary": "asymmetric 52.2° boundary (3 -4 0)/(2 -11 10) (Σ75)", "guest": "Cl", "series": ["Cl at the asymmetric 52.2° boundary (3 -4 0)/(2 -11 10) (Σ75) of Cu (fcc)", "8.34 guests per nm² at the asymmetric 52.2° boundary (3 -4 0)/(2 -11 10) (Σ75) of Cu (fcc)"], "method_of_the_energies": "Plane-wave PAW DFT in our DFT code, at 0 K, without vibrations or spin–orbit coupling. The periodic cell has 263 atoms, and two boundaries about 17 Å apart, which an inversion makes alike. r²SCAN relaxed its atoms (to 0.015 eV/Å, on a coarser mesh, and without the program's test for saddles) and its third vector. The energies are single points on a mesh of 20 k-points in the whole zone, in a single layer along the normal, with a Gaussian smearing of 0.15 eV extrapolated to none, and with the search for lower electronic states on. Those in PBEsol and RPBE are on r²SCAN's structures, scaled evenly to each method's own bulk volume. The plane waves fade out smoothly around 540 eV in r²SCAN, 510 eV in PBEsol and 510 eV in RPBE. The segregation energy is the mean cost of moving a guest to the boundary from the perfect crystal, so a negative one favours the boundary. In the perfect crystal the guest has the lowest of 4 forms that r²SCAN relaxed, in holes that a learned potential proposed or in an atom's place. That cell is fixed, and has 144 sites and 78 k-points. Any of the host's atoms that are gained or lost count at the bulk's energy. The clean boundary has the same cutoffs and k-points.", "method_of_the_resistance": "Landauer transmission at zero bias between two semi-infinite perfect crystals, from plane-wave PAW DFT in our DFT code, in r²SCAN, PBEsol and LAK (the meta-GGA of Lebeda, Aschebrock and Kümmel), all on one structure. The junction's potential comes from a slab of 385 atoms, with about 15 Å or more of each crystal, k-points that span 38 Å or more, a Gaussian smearing of 0.1 eV and no search for lower electronic states. Each crystal's potential comes from a bulk run of its own. The plane waves fade out smoothly around 540 eV in r²SCAN, 510 eV in PBEsol and 570 eV in LAK. The conductance per area, G, is averaged over the electrons' energies at 300 K, with the atoms at rest, and is summed over 62 inequivalent k-points in r²SCAN, on a fixed mesh of 12×10. With G₁ and G₂ the perfect crystals' ballistic conductances, the specific resistance is 1/G − (1/G₁ + 1/G₂)/2, a formula that takes the arriving electrons' directions to be randomised. 1 fΩ m² is 10⁻¹⁵ Ω m². The junction is one boundary of the periodic cell, cut midway to the next on each side, and not relaxed again. The program's second, refined self-consistent run was left out.", "structure_found_by": "The clean boundary is the lowest that r²SCAN relaxed after a search on learned potentials. Each of its repeats was given 8 guests. 2 independent searches, and one more from their best, made 3,182 trials on the learned NEP89 and PET-MAD-XS, many with annealing, that varied the guests' places and the host's atoms. The learned PET-MAD ranked the best, and another learned potential annealed the lowest again. r²SCAN relaxed 10 candidates, and this is the lowest that ended soundly, as the relaxation's mesh ranked them. No larger repeat was tried, and the search kept the boundary to a layer about 10 Å thick. The host could rebuild, so the added resistance includes any change of the host's own form, and the segregation energy any gain that the clean boundary's search had missed.", "tests": "For three lone O and C atoms at such boundaries in Ru and Cu, finer meshes at the boundary changed the segregation energy by at most 0.025 eV (2.5%). A finer sum over k-points, with 15 Å of each crystal in place of 11, changed the added resistance by at most 3% of itself. Thicker grains weren't tested with a guest. Without one, grains about 1.7 times as thick changed the resistance by 7% in MoSi2, by 4% in Cu and by under 2% in seven other conductors. On 15 ordered grain boundaries in 11 conductors, 25 Å of each crystal in the slab changed the resistance by at most 0.5%. As a second code, SIESTA with TBtrans repeated 21 of our smaller general boundaries and faults in PBEsol, on the same structures and by the same formula. Of those, 9 had guests, and all were drawn at random. Our DFT code's whole resistance differed from SIESTA's by a median 0.9%, and by at most 19%.", "lab_check": "We found no usable measurement of what a known amount of an impurity adds to a boundary's resistance. On elemental metals' clean boundaries this method missed its lab check, as in earlier studies, since real polycrystals resisted up to several times as much. These energies haven't been compared with measurements.", "geometry": {"chosen": "At random, from the boundaries with unlike planes on the two sides that fit a small periodic cell, are turned by over 15° and lie over 10° from a symmetric one, leaving out those near Σ3 to Σ11. It stands for a general boundary, but isn't a draw from a real film's.", "lower grain": {"plane": "(3 -4 0)", "along_x": "[4 3 1]"}, "upper grain": {"plane": "(2 -11 10)", "along_x": "[5 0 -1]"}, "disorientation_deg": 52.2, "that_smallest_equivalent_rotation's_axis_from_the_boundary's_normal_deg": 90, "sigma": 75, "largest_strain_of_either_grain_in_the_plane_percent": 0.0, "r²SCAN_lattice_constants_A": [3.576, 3.576, 3.576]}, "doubts": ["Some of these results are doubtful; see the notes after them."], "guests_per_nm2": 8.34, "segregation_energy_eV": {"r²SCAN": -2.34, "PBEsol": -2.06, "RPBE": -2.07}, "resistance": {"r²SCAN": {"specific_resistance_fOhm_m2": 1.59, "conductance_per_fOhm_m2": 0.4085, "perfect_crystal's_ballistic_conductance_per_fOhm_m2": 1.17, "percent_of_channels_reflected": 65.0, "percent_that_must_reflect_for_want_of_a_channel_at_the_same_wavevector_of_this_cell": 3.0, "change_in_the_resistance_on_every_other_k_point_percent": -0.2}, "PBEsol": {"specific_resistance_fOhm_m2": 1.52, "conductance_per_fOhm_m2": 0.4207, "perfect_crystal's_ballistic_conductance_per_fOhm_m2": 1.17, "percent_of_channels_reflected": 64.0, "percent_that_must_reflect_for_want_of_a_channel_at_the_same_wavevector_of_this_cell": 3.0, "change_in_the_resistance_on_every_other_k_point_percent": -0.2}, "LAK": {"specific_resistance_fOhm_m2": 1.63, "conductance_per_fOhm_m2": 0.4013, "perfect_crystal's_ballistic_conductance_per_fOhm_m2": 1.17, "percent_of_channels_reflected": 65.6, "percent_that_must_reflect_for_want_of_a_channel_at_the_same_wavevector_of_this_cell": 3.0, "change_in_the_resistance_on_every_other_k_point_percent": -0.2}}, "its_range_across_methods_as_percent_of_their_mean": 7.1, "resistivity_that_one_such_boundary_across_a_line_every_10_nm_would_add_uOhm_cm": {"r²SCAN": 15.9, "PBEsol": 15.2, "LAK": 16.3}, "the_clean_boundary": {"r²SCAN_energy_J_m2": 0.93, "specific_resistance_fOhm_m2": {"r²SCAN": 0.196, "PBEsol": 0.195, "LAK": 0.202}}, "added_resistance": {"fOhm_m2": {"r²SCAN": 1.396, "PBEsol": 1.326, "LAK": 1.433}, "as_percent_of_the_clean": {"r²SCAN": 712.6, "PBEsol": 679.7, "LAK": 710.1}, "agreement": "Every method has the resistance rise.", "fOhm_m2_on_every_other_k_point": {"r²SCAN": 1.39, "PBEsol": 1.321, "LAK": 1.429}}, "the_boundary": {"about": "In r²SCAN, against the perfect crystal with as many atoms. An atom is disturbed if its dozen or so nearest neighbours lie, as a root mean square, over 0.25 Å from their places on either side. Those counts, the distances and the holes are of the host's atoms alone. A guest's neighbours reach to 1.25 times its shortest bond to another element, allowing for the atoms' sizes.", "guests": [{"height_over_the_boundary's_plane_A": 0.8, "neighbours_A": [["Cu", 2.22], ["Cu", 2.34], ["Cu", 2.6]], "Voronoi_volume_A3": 20.0, "Bader_charge_e": -0.56}, {"height_over_the_boundary's_plane_A": 1.7, "neighbours_A": [["Cu", 2.31], ["Cu", 2.42], ["Cu", 2.46]], "Voronoi_volume_A3": 19.7, "Bader_charge_e": -0.54}, {"height_over_the_boundary's_plane_A": 0.9, "neighbours_A": [["Cu", 2.28], ["Cu", 2.34], ["Cu", 2.57], ["Cu", 2.8]], "Voronoi_volume_A3": 18.5, "Bader_charge_e": -0.57}, {"height_over_the_boundary's_plane_A": -0.6, "neighbours_A": [["Cu", 2.46], ["Cu", 2.48], ["Cu", 2.5], ["Cu", 2.53], ["Cu", 2.63], ["Cu", 2.64]], "Voronoi_volume_A3": 17.6, "Bader_charge_e": -0.56}, {"height_over_the_boundary's_plane_A": -0.9, "neighbours_A": [["Cu", 2.41], ["Cu", 2.42], ["Cu", 2.5], ["Cu", 2.78]], "Voronoi_volume_A3": 18.9, "Bader_charge_e": -0.58}, {"height_over_the_boundary's_plane_A": -1.5, "neighbours_A": [["Cu", 2.29], ["Cu", 2.31], ["Cu", 2.51], ["Cu", 2.74]], "Voronoi_volume_A3": 19.3, "Bader_charge_e": -0.54}, {"height_over_the_boundary's_plane_A": 0.6, "neighbours_A": [["Cu", 2.24], ["Cu", 2.29], ["Cu", 2.37]], "Voronoi_volume_A3": 18.9, "Bader_charge_e": -0.57}, {"height_over_the_boundary's_plane_A": -1.4, "neighbours_A": [["Cu", 2.28], ["Cu", 2.29], ["Cu", 2.38]], "Voronoi_volume_A3": 20.3, "Bader_charge_e": -0.53}], "the_guest_in_the_bulk": {"sort": "in an atom's place", "neighbours_A": [["Cu", 2.61], ["Cu", 2.61], ["Cu", 2.61], ["Cu", 2.61], ["Cu", 2.61], ["Cu", 2.61], ["Cu", 2.62], ["Cu", 2.62], ["Cu", 2.62], ["Cu", 2.62], ["Cu", 2.62], ["Cu", 2.62]], "Voronoi_volume_A3": 12.6, "Bader_charge_e": -0.61}, "host's_atoms_gained_by_each_repeat": -1, "with_the_guests": {"repeat's_area_A2": 95.9, "excess_volume_A3_per_A2": 2.17, "disturbed_atoms_per_nm2": 45.9, "thickness_of_their_layer_A": 9.3, "change_in_pairs_within_3.05_A_per_nm2": {"Cu–Cu": -52.1}, "shortest_distances_A": {"Cu–Cu": {"here": 2.37, "in_the_bulk": 2.53}}, "roomiest_hole's_distance_to_its_atoms_A": {"here": 4.48, "in_the_bulk": 1.79}}, "clean": {"repeat's_area_A2": 95.9, "excess_volume_A3_per_A2": 0.21, "disturbed_atoms_per_nm2": 38.6, "thickness_of_their_layer_A": 5.9, "change_in_pairs_within_3.05_A_per_nm2": {"Cu–Cu": -10.4}, "shortest_distances_A": {"Cu–Cu": {"here": 2.29, "in_the_bulk": 2.53}}, "roomiest_hole's_distance_to_its_atoms_A": {"here": 2.0, "in_the_bulk": 1.79}}}, "structure": {"repeat_in_the_plane_A": [[9.1162, 0.0, 0.0], [2.1037, 10.5187, 0.0]], "lower_crystal": {"fills_the_heights_below_A": -0.179, "vectors_A": [[0.7012, 3.5062, 0.0], [-8.415, 3.5062, 0.0], [-2.4544, 0.4909, 0.3576]], "atoms_A": [["Cu", 0.701, 3.506, 0.0]]}, "atoms_between_A": [["Cu", 0.703, 3.513, -0.007], ["Cu", 0.0, 0.0, 0.0], ["Cu", 1.401, 7.005, 0.007], ["Cu", 8.061, 7.493, 0.349], ["Cu", 7.364, 4.004, 0.357], ["Cu", 6.664, 0.497, 0.361], ["Cu", 5.605, 7.978, 0.713], ["Cu", 4.911, 4.496, 0.728], ["Cu", 4.215, 0.985, 0.731], ["Cu", 2.461, 4.984, 1.078], ["Cu", 3.155, 8.472, 1.087], ["Cu", 1.757, 1.475, 1.089], ["Cu", 9.811, 8.966, 1.403], ["Cu", 8.417, 1.973, 1.407], ["Cu", 9.124, 5.471, 1.428], ["Cu", 7.356, 9.452, 1.753], ["Cu", 6.663, 5.96, 1.788], ["Cu", 5.963, 2.47, 1.796], ["Cu", 4.904, 9.942, 2.118], ["Cu", 3.514, 2.945, 2.148], ["Cu", 4.208, 6.45, 2.17], ["Cu", 2.446, 10.437, 2.484], ["Cu", 1.067, 3.454, 2.493], ["Cu", 1.761, 6.934, 2.516], ["Cu", 7.006, 0.411, 2.842], ["Cu", 8.419, 7.421, 2.86], ["Cu", 7.72, 3.948, 2.862], ["Cu", 4.555, 0.9, 3.217], ["Cu", 5.956, 7.912, 3.224], ["Cu", 5.261, 4.44, 3.247], ["Cu", 2.102, 1.383, 3.586], ["Cu", 2.821, 4.916, 3.591], ["Cu", 3.498, 8.403, 3.611], ["Cu", 8.758, 1.918, 3.865], ["Cu", 10.166, 8.874, 3.906], ["Cu", 9.488, 5.403, 3.961], ["Cu", 7.703, 9.377, 4.244], ["Cu", 7.019, 5.9, 4.302], ["Cu", 6.315, 2.411, 4.308], ["Cu", 5.253, 9.868, 4.613], ["Cu", 3.852, 2.876, 4.628], ["Cu", 4.559, 6.416, 4.737], ["Cu", 2.781, 10.362, 4.936], ["Cu", 1.426, 3.34, 4.986], ["Cu", 2.125, 6.88, 5.063], ["Cu", 7.323, 0.357, 5.249], ["Cu", 8.831, 7.341, 5.348], ["Cu", 8.06, 3.903, 5.395], ["Cu", 4.903, 0.821, 5.64], ["Cu", 6.28, 7.864, 5.716], ["Cu", 5.631, 4.4, 5.768], ["Cu", 2.433, 1.267, 6.096], ["Cu", 3.154, 4.825, 6.118], ["Cu", 3.852, 8.36, 6.15], ["Cu", 9.08, 1.883, 6.272], ["Cu", 9.838, 5.257, 6.478], ["Cu", 6.687, 2.387, 6.82], ["Cu", 7.358, 5.788, 6.853], ["Cu", 4.21, 2.822, 7.014], ["Cl", 10.387, 10.22, 7.223], ["Cu", 4.873, 6.271, 7.294], ["Cl", 7.91, 8.061, 7.31], ["Cu", 1.675, 3.185, 7.504], ["Cu", 2.465, 6.626, 7.529], ["Cl", 4.408, 10.053, 7.774], ["Cu", 8.409, 3.732, 8.007], ["Cl", 5.308, 0.692, 8.102], ["Cu", 5.85, 4.25, 8.326], ["Cu", 9.015, 1.385, 8.62], ["Cu", 3.368, 4.396, 8.684], ["Cu", 3.31, 1.808, 9.011], ["Cu", 1.183, 5.203, 9.242], ["Cl", 1.919, 7.936, 9.267], ["Cl", 5.395, 7.623, 9.457], ["Cu", 6.887, 2.306, 9.463], ["Cl", 8.108, 5.765, 9.553], ["Cu", 1.296, 2.84, 9.922], ["Cu", 1.648, 0.304, 10.057], ["Cu", 4.544, 5.73, 10.252], ["Cu", 4.814, 3.3, 10.42], ["Cl", 8.235, 9.085, 10.421], ["Cu", 5.096, 0.788, 10.574], ["Cu", 8.286, 3.804, 10.821], ["Cu", 8.666, 1.358, 11.023], ["Cu", 2.04, 9.383, 11.137], ["Cu", 2.334, 6.814, 11.219], ["Cu", 2.688, 4.369, 11.244], ["Cu", 3.026, 1.833, 11.486], ["Cu", 5.426, 9.872, 11.657], ["Cu", 5.818, 7.375, 11.741], ["Cu", 6.198, 4.84, 11.862], ["Cu", 6.547, 2.361, 11.948], ["Cu", 9.04, 10.425, 12.125], ["Cu", 9.322, 7.871, 12.212], ["Cu", 9.69, 5.365, 12.244], ["Cu", 0.944, 2.912, 12.429], ["Cu", 1.257, 0.374, 12.546], ["Cu", 3.721, 8.385, 12.681], ["Cu", 4.075, 5.873, 12.739], ["Cu", 4.418, 3.385, 12.906], ["Cu", 4.777, 0.895, 13.038], ["Cu", 7.207, 8.904, 13.177], ["Cu", 7.589, 6.392, 13.242], ["Cu", 7.951, 3.906, 13.357], ["Cu", 8.295, 1.409, 13.525], ["Cu", 10.754, 9.416, 13.621], ["Cu", 1.964, 6.91, 13.677], ["Cu", 2.334, 4.415, 13.826], ["Cu", 2.655, 1.922, 13.985], ["Cu", 5.122, 9.934, 14.112], ["Cu", 5.483, 7.42, 14.182], ["Cu", 5.838, 4.925, 14.324], ["Cu", 6.182, 2.432, 14.462], ["Cu", 8.633, 10.45, 14.591], ["Cu", 8.986, 7.945, 14.68], ["Cu", 9.343, 5.443, 14.772], ["Cu", 9.682, 2.941, 14.941], ["Cu", 0.928, 0.447, 15.067], ["Cu", 3.373, 8.453, 15.176], ["Cu", 3.723, 5.956, 15.253], ["Cu", 4.075, 3.454, 15.405], ["Cu", 4.421, 0.96, 15.529], ["Cu", 6.883, 8.972, 15.651], ["Cu", 7.239, 6.469, 15.759], ["Cu", 7.59, 3.968, 15.874], ["Cu", 7.935, 1.473, 16.024], ["Cu", 10.395, 9.491, 16.111], ["Cu", 1.626, 6.983, 16.213], ["Cu", 1.972, 4.482, 16.331], ["Cu", 2.321, 1.986, 16.501], ["Cu", 4.772, 9.996, 16.606], ["Cu", 5.133, 7.493, 16.691], ["Cu", 5.477, 4.999, 16.818]], "upper_crystal": {"fills_the_heights_above_A": 16.892, "vectors_A": [[9.1162, 0.0, 0.0], [2.1037, 10.5187, 0.0], [0.3506, -2.5011, 0.1192]], "atoms_A": [["Cu", 5.48, 4.998, 16.833]]}}, "notes_on_the_results": {"doubts": ["The host has changed its form, which the added resistance includes. With the guests taken out again, r²SCAN relaxes it to 0.16 eV a repeat above the clean form, where it has 0.211 fΩ m² against the clean form's 0.196."]}, "run_times": ["search for the boundary's low forms, on the learned potentials NEP89, PET-MAD-XS and PET-MAD, 3 runs: 4,218 to 4,287 s each on 32 vCPUs (AMD EPYC).", "anneals by molecular dynamics, and relaxations with a learned potential, and not DFT (263 atoms): 975 s on one shared H100.", "r²SCAN relaxation of a form of the boundary, in our DFT code, 10 runs (263 to 265 atoms): 18 to 30 s each on one H100.", "r²SCAN single points of the grains' perfect crystals, in our DFT code, 2 runs (1 atoms): 8 to 14 s each on one H200.", "r²SCAN relaxation of the clean boundary, in our DFT code (249 atoms): 11 s on one H200.", "relaxations of the guest in the perfect crystal's holes, on the learned potential PET-MAD (145 atoms): 214 s on 32 vCPUs (AMD EPYC).", "r²SCAN relaxation of the guest in the perfect crystal, in our DFT code, 4 runs (144 to 145 atoms): 16 to 21 s each on one H200.", "r²SCAN single point of the perfect supercell, in our DFT code (144 atoms): 45 s on 16 vCPUs (AMD EPYC).", "r²SCAN single point of the guest in the perfect crystal, in our DFT code (144 atoms): 118 s on one H200.", "r²SCAN single point of the perfect supercell, in our DFT code (144 atoms): 127 s on one H200.", "PBEsol relaxation of the bulk, in our DFT code (1 atoms): 6 s on 16 vCPUs (AMD EPYC).", "PBEsol single point of the guest in the perfect crystal, in our DFT code (144 atoms): 52 s on one H200.", "PBEsol single point of the perfect supercell, in our DFT code (144 atoms): 35 s on one H200.", "RPBE relaxation of the bulk, in our DFT code (1 atoms): 6 s on 16 vCPUs (AMD EPYC).", "RPBE single point of the guest in the perfect crystal, in our DFT code (144 atoms): 60 s on one H200.", "RPBE single point of the perfect supercell, in our DFT code (144 atoms): 41 s on one H200.", "r²SCAN single point of the bicrystal with its guests, in our DFT code (263 atoms): 94 s on one H100.", "PBEsol single point of the bicrystal with its guests, in our DFT code (263 atoms): 63 s on one H100.", "PBEsol single points of the grains' perfect crystals, in our DFT code (1 atoms): 14 s on one H200.", "RPBE single point of the bicrystal with its guests, in our DFT code (263 atoms): 51 s on one H100.", "RPBE single points of the grains' perfect crystals, in our DFT code (1 atoms): 12 s on one H200.", "r²SCAN single point of the bicrystal, in our DFT code (249 atoms): 128 s on one H200.", "PBEsol single point of the bicrystal, in our DFT code (249 atoms): 43 s on one H200.", "RPBE single point of the bicrystal, in our DFT code (249 atoms): 45 s on one H200.", "r²SCAN transmission in our DFT code, 2 runs (377 to 385 atoms): 266 to 294 s each on one H100.", "PBEsol transmission in our DFT code (385 atoms): 253 s on one H100.", "LAK transmission in our DFT code (385 atoms): 297 s on one H100.", "r²SCAN transmission in our DFT code (378 atoms): 236 s on one H200.", "PBEsol transmission in our DFT code (378 atoms): 226 s on one H200.", "LAK transmission in our DFT code (378 atoms): 264 s on one H200.", "r²SCAN relaxation of the boundary with its guests taken out again, in our DFT code (247 atoms): 61 s on one H100."]}